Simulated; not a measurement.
{"formula": "V2GeC", "space_group": "P6_3/mmc", "property": "the elastic constants, and the bulk, shear and Young's moduli, in HSE06+D3", "method": {"name": "small strains in HSE06, starting from the crystal as relaxed in HSE06+D3", "program": "dft", "run_in": "HSE06+D3", "as_run": ["The DFT code strained the relaxed crystal in HSE06+D3. Its stresses are corrected for a coarse k-mesh by runs of r²SCAN+rVV10. r²SCAN has next to no gap there, so that correction is rough."], "in_general": "The crystal is relaxed in HSE06, with D3 dispersion if its ground state is in HSE06+D3 or has layers, chains or molecules, and strained slightly along each independent direction, in its magnetic order. Each cell's atoms are relaxed on a coarse k-mesh, and r²SCAN's change of stress on a fine one corrects for that, except in magnetic, correlated or nearly gapless insulators. The moduli are Hill's means at 0 K. The DFT code relaxes the crystal and each strained cell's atoms, and gives the stresses. Our own scripts combine them and fit the constants.", "caveats": ["Those differ slightly, which adds to the error of any difference between the runs, and can by itself fail a check."]}, "caution": "Some of these results are doubtful; see the notes after them.", "structure": {"cell": {"a": 2.947, "c": 11.706}, "sites": [["V", "4f", "1/3", "2/3", 0.59], ["Ge", "2c", "1/3", "2/3", 0.25], ["C", "2a", 0, 0, 0]], "relaxed_in": "HSE06+D3", "starting_structure": "a calculated one from the Materials Project"}, "values": {"bulk_modulus_in_HSE06+D3_in_GPa": 241, "shear_modulus_in_HSE06+D3_in_GPa": 138, "Young's_modulus_in_HSE06+D3_in_GPa": 347}, "notes_on_the_results": {"notes": ["The DFT code strained the relaxed crystal in HSE06+D3. Its stresses are corrected for a coarse k-mesh by runs of r²SCAN+rVV10. r²SCAN has next to no gap there, so that correction is rough.", "Elastic constants in GPa (atoms relaxed under strains of about 2%, x along a and y in the plane of a and b): C₁₁ = 362, C₁₂ = 159, C₁₃ = 186, C₃₃ = 393, C₄₄ = 223.", "A polycrystal, by Hill's mean: bulk modulus 241 GPa, shear modulus 138 GPa, Young's modulus 347 GPa, Poisson's ratio 0.26.", "With 300 k-points on the coarse mesh in place of 243, the bulk and shear moduli are 241 and 137 GPa, and single strains' stiffnesses move by up to 1%.", "Held at the hybrid's lattice and not its own, and with its atoms relaxed, r²SCAN+rVV10 gives a bulk modulus of 265 GPa and a shear modulus of 135 GPa."], "on_the_method": {"caveats": ["With 300 k-points on the coarse mesh in place of 243, the bulk and shear moduli are 241 and 137 GPa, and single strains' stiffnesses move by up to 1%."]}}, "run_times": {"this_calculation": ["r²SCAN+rVV10 relaxation in a fixed cell for the elastic constants, 5 runs (8 atoms, 3,174 k-points): from 17 s (3 steps) to 85 s (5 steps) on 16 vCPUs, summing to 3.8 min.", "HSE06+D3 relaxation in a fixed cell for the elastic constants, 4 runs (8 atoms, 243 k-points): from 68 s to 6.6 min (both of those: 5 steps) on 16 vCPUs, summing to 13 min.", "r²SCAN+rVV10 single point for the elastic constants, 8 runs (8 atoms): from 4 s (243 k-points) to 6 s (300 k-points) on 4 vCPUs (AMD EPYC), summing to 40 s.", "r²SCAN+rVV10 single point for the elastic constants, 4 runs (8 atoms, 3,174 k-points): 5 to 31 s each on 16 vCPUs, summing to 76 s.", "HSE06+D3 single point for the elastic constants, 4 runs (8 atoms, 300 k-points): 30 s to 1.9 min each on 16 vCPUs, summing to 4.6 min.", "Together these used 6.0 vCPU-hours."]}}